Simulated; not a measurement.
{"formula": "SrSiP2", "space_group": "C2/c", "property": "elastic stiffness", "method": {"name": "r²SCAN, from the stresses under small strains with the atoms relaxed, at 0 K", "program": "dft", "known_error": "In our tests of r²SCAN on semiconductors and insulators without moments, the bulk modulus was typically 6% from the measured one (167 crystals), and the shear modulus 4%, mostly too high (57)."}, "notes": ["The remaining notes are on the crystal's structure and ground state.", "The gap in r²SCAN is typically 20 to 30% too narrow, by our tests."], "caution": "Some of these results are doubtful; see the notes after them.", "values": {"bulk_modulus_GPa": null, "shear_modulus_GPa": null, "young_modulus_GPa": null, "poisson_ratio": null, "elastically_stable": null, "elastic_constants_GPa": null, "density_g_per_cm3": 3.2}, "structure": {"cell": {"a": 10.334, "b": 10.321, "c": 14.067, "beta": 100.64}, "sites": [["Sr", "8f", 0.027, 0.1792, 0.391], ["Sr", "8f", 0.2078, 0.4475, 0.115], ["Si", "8f", 0.1026, 0.1885, 0.6613], ["Si", "8f", 0.1451, 0.4365, 0.838], ["P", "4e", 0, 0.4273, 0.25], ["P", "4e", 0, 0.9421, 0.25], ["P", "8f", 0.0382, 0.3209, 0.9361], ["P", "8f", 0.1993, 0.0564, 0.5664], ["P", "8f", 0.2425, 0.1908, 0.2477]], "relaxed_in": "r²SCAN", "starting_structure": "a calculated one from the Alexandria database"}, "ground_state": {"method": "r²SCAN", "program": "dft", "energy_above_hull_meV_per_atom": 0, "magnetic_order": "none"}, "notes_on_the_results": {"notes": ["A strain of about 1% moves atoms by up to 0.27 Å, too far for the stresses to be taken as linear in it, so there are no reliable elastic constants. The crystal is very soft along that motion, or unstable. Atoms of the site Sr2, counting that element's sites in the structure's order, move furthest, one of them roughly along [110], under the strain ε₅ = +1.5%, ε₆ = −1.5% (x along a and y in the plane of a and b).", "A linear fit to the stresses all the same gives, in GPa, C₁₁ = 91.5, C₁₂ = 40.9, C₁₃ = 36.8, C₂₂ = 96.0, C₂₃ = 37.6, C₃₃ = 118, C₄₄ = 24.7, C₅₅ = 26.9, C₆₆ = 50.4, C₁₅ = 3.5, C₂₅ = −1.1, C₃₅ = 1.2, C₄₆ = 3.2 (atoms relaxed under strains of about 1%, x along a and y in the plane of a and b). Hill's mean of those gives a bulk modulus of 59.3 GPa and a shear modulus of 31.8 GPa. These numbers may be far off, and don't count as results."]}, "run_times": {"this_property": ["r²SCAN relaxation in a fixed cell for the elastic constants, 8 runs (32 atoms, 24 k-points): from 19 s (4 steps) to 49 s (10 steps) on 16 vCPUs (AMD EPYC), summing to 4.0 min."]}}